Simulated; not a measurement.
{"material": "amorphous SiO₂/largely crystalline HfO₂ with an oxide layer of 75% La and 25% Hg", "family": "dipole layers between amorphous silica and largely crystalline hafnia", "design": {"dopant": "La", "codopant": "Hg", "share": 25}, "added_cations_1e14_per_cm2": {"Hg": 1.81, "La": 5.44}, "method": "Learned potentials made this structure. NEP89 quenched the two films, and PET-MAD relaxed them, and then, with every mass set to 25 u, melted the middle of the stack at 5000 K, held it at 3200 K for 4.5 ps, cooled it to 1400 K in 9 ps and then to 100 K, and relaxed it. r²SCAN at 500 eV (PAW, Γ point, dipole correction) then relaxed it for up to 12 steps, towards 0.12 eV/Å. Atoms tagged 0 stayed where the potentials put them, and those tagged 2 moved as one body. The undoped stacks' and crystalline oxides' values were calculated beforehand in the DFT code, with the same PAW files. A threshold shift is the vacuum step of a blank, which is the same stack with a layer of HfO₂, less this stack's.", "check_against_measurements": "This method missed its check: for six elements, differences between mean shifts were 0.32 V off, where 0.25 was allowed and predicting no change gives 0.44. That supports a large change's direction, and not its size. The other quantities are unchecked. No measured shift was compared for Hg.", "limits": "There is no silicon channel, gate metal or fixed charge, and the layer was put at the interface by hand. The potentials have no explicit long-range electrostatics. PET-MAD's energies favour large dipoles more than r²SCAN's do, so it probably exaggerates differences between layers. The slab's free faces can set its gap. The melt's height is fixed by an assumed volume for each oxide, which the added thickness mostly repeats.", "note": "This is one small glass. Its step scatters from glass to glass by 0.6 to 1.2 V, depending on the layer, so only the mean of many is a prediction. A state's shares are as the DFT code divides it among the atoms, and another division would give other shares.", "zero_of_the_shifts": "The blank only adds HfO₂ to HfO₂, which should shift nothing, yet its vacuum step lies 0.26 ± 0.05 V from that of the stack with no layer, for an unknown cause. So the zero of these shifts is unsure by about that much, and those from the blank were mostly more negative than the measured ones.", "threshold_shift_of_all_cells_V": {"mean": -0.756, "standard_error": 0.068, "cells": 102, "mean_from_the_stack_with_no_layer": -0.483}, "r2SCAN": {"vacuum_step_hafnia_less_silica_eV": -0.408, "slab_gap_eV": 2.907, "highest_filled_state_shares": {"O": 0.96, "Si": 0.0, "Hf": 0.04, "La": 0.0, "Hg": 0.0}, "lowest_empty_state_shares": {"O": 0.52, "Si": 0.04, "Hf": 0.02, "La": 0.04, "Hg": 0.38}, "threshold_shift_V": -1.282, "largest_force_left_eV_per_angstrom": 0.117, "dopants": {"Hg": {"effective_coordination_number": 2.07, "oxygen_bond_angstrom": 2.048, "share_of_its_oxygens_on_Si": 0.75, "share_of_its_oxygens_on_Hf": 0.25}, "La": {"effective_coordination_number": 5.64, "oxygen_bond_angstrom": 2.461, "share_of_its_oxygens_on_Si": 0.62, "share_of_its_oxygens_on_Hf": 0.45}}, "Si_O_Si_bridges": 39, "oxygens_on_one_Si": 18, "O_O_bonds": 0}, "structure_from_the_learned_potentials": {"cell_angstrom": [10.5, 10.5, 29.0], "elements": "O O O O O O O O O Si O O Si Si O Si Si Si O O O O O O O Si O O O O O Si O O O O O O O O O O Si Si Si O Si O O O Si O O O Si Si O O Si Si Si O Si O Si Si O O Si O Si Si O Hf O O O O O O O Hf Hf O O O Hf Hf O Hf O O O Hf Hf O Hf O O O Hf O O O O O O Hf O O O O Hf O O Hf O Hf Hf O O O O Hf O Hf O O O O O Hf O Hf Hf O Hf Hf O Hf O Hf O O La O O O Hg La O La O O O La O La Hg La O O O", "tags": "1001000100101011101011011101100011011110001100100000001011101111101100002221211212211121211222111111121212112122211111221221121112222212212221221111111111111111111", "positions_angstrom": [[2.39, 2.398, 10.241], [7.977, 2.748, 6.73], [0.426, 9.484, 7.312], [2.223, 9.606, 13.568], [2.584, 2.646, 5.602], [4.185, 0.449, 6.064], [9.515, 9.741, 5.126], [1.727, 5.812, 9.838], [2.039, 4.202, 7.629], [7.746, 1.691, 7.926], [1.019, 7.604, 14.652], [6.371, 1.012, 7.469], [3.211, 1.901, 8.988], [0.568, 9.525, 5.686], [6.199, 1.488, 11.907], [5.093, 4.424, 9.2], [1.375, 6.031, 11.404], [9.56, 9.828, 8.1], [6.404, 10.031, 10.13], [1.297, 8.131, 5.189], [8.322, 6.199, 10.004], [4.022, 0.578, 9.595], [8.597, 4.931, 5.489], [8.436, 0.198, 11.6], [7.521, 1.896, 9.572], [1.272, 3.937, 13.604], [0.085, 3.268, 6.101], [7.868, 7.548, 12.162], [5.142, 4.732, 10.81], [8.351, 9.051, 7.345], [9.152, 0.88, 7.93], [5.559, 10.349, 6.722], [7.004, 0.888, 14.348], [8.084, 5.015, 12.407], [2.138, 6.81, 7.364], [9.813, 9.516, 9.707], [10.281, 6.2, 11.651], [4.366, 1.391, 13.799], [1.849, 4.764, 12.321], [9.245, 4.48, 8.072], [2.243, 1.184, 7.755], [7.773, 6.522, 7.44], [8.681, 6.273, 11.56], [1.266, 8.352, 13.236], [9.147, 3.828, 6.564], [1.614, 5.299, 5.306], [5.756, 0.701, 13.335], [8.038, 7.598, 5.103], [1.598, 0.23, 5.353], [6.657, 4.666, 8.699], [1.607, 3.85, 6.11], [4.051, 5.562, 8.622], [10.165, 6.702, 6.469], [6.602, 9.758, 5.582], [7.158, 0.822, 10.762], [1.216, 6.734, 6.029], [10.121, 3.768, 13.472], [4.21, 8.604, 10.359], [4.917, 9.721, 9.485], [2.69, 1.112, 6.186], [8.757, 4.646, 13.842], [10.362, 8.889, 12.396], [9.931, 10.061, 11.261], [5.53, 9.634, 13.02], [4.797, 5.54, 15.231], [8.066, 5.465, 8.62], [4.462, 2.984, 8.687], [0.415, 0.741, 11.667], [8.619, 6.443, 6.067], [5.19, 9.317, 7.954], [2.451, 5.576, 8.377], [8.099, 9.102, 5.733], [5.581, 3.933, 22.08], [4.111, 7.434, 23.467], [2.816, 2.187, 23.842], [4.011, 5.15, 19.345], [5.258, 9.184, 23.893], [7.111, 5.664, 20.266], [6.26, 3.947, 18.358], [8.111, 3.935, 21.89], [3.544, 2.679, 18.33], [6.698, 5.684, 22.37], [1.447, 2.187, 22.367], [1.746, 2.172, 20.22], [9.607, 6.519, 18.85], [0.122, 0.577, 18.689], [1.448, 9.186, 22.365], [10.212, 2.368, 17.781], [0.009, 2.184, 23.894], [2.259, 0.421, 19.286], [6.622, 2.281, 20.243], [2.817, 9.188, 23.84], [2.815, 5.69, 23.841], [4.111, 0.434, 23.47], [7.838, 3.837, 19.713], [5.595, 9.596, 16.644], [2.4, 4.035, 19.602], [7.847, 3.536, 14.559], [2.586, 0.123, 17.294], [8.573, 1.827, 16.485], [5.639, 9.204, 18.628], [2.861, 7.436, 21.882], [1.703, 9.234, 20.165], [5.256, 5.683, 23.892], [9.17, 2.301, 19.665], [8.066, 5.686, 23.846], [4.468, 0.266, 19.28], [5.341, 2.011, 18.678], [0.331, 3.936, 22.08], [7.368, 0.228, 18.36], [0.332, 7.436, 22.08], [0.01, 9.185, 23.893], [9.362, 7.435, 23.472], [1.599, 4.525, 15.058], [1.067, 3.876, 18.013], [5.11, 6.067, 18.076], [9.573, 8.87, 19.889], [7.202, 0.226, 16.262], [4.11, 3.933, 23.47], [8.111, 0.435, 21.888], [6.952, 9.149, 20.258], [8.068, 2.187, 23.847], [8.113, 7.434, 21.888], [7.233, 3.546, 16.498], [1.411, 5.733, 20.22], [6.699, 2.186, 22.372], [4.188, 7.886, 18.357], [5.911, 1.968, 16.725], [6.725, 7.41, 18.274], [2.861, 0.436, 21.884], [5.583, 0.436, 22.08], [9.364, 0.434, 23.471], [0.332, 0.435, 22.076], [1.446, 5.687, 22.366], [0.762, 7.526, 19.516], [5.258, 2.184, 23.897], [6.699, 9.185, 22.37], [8.803, 0.238, 19.829], [5.585, 7.434, 22.079], [9.361, 3.935, 23.474], [8.067, 9.188, 23.845], [8.073, 7.397, 19.77], [2.859, 3.936, 21.886], [0.008, 5.686, 23.895], [0.277, 5.88, 16.47], [1.369, 7.58, 17.649], [4.909, 6.576, 14.026], [8.757, 4.043, 17.742], [4.788, 3.978, 12.642], [9.729, 1.376, 14.298], [3.824, 6.104, 16.426], [5.348, 7.646, 12.027], [1.781, 2.402, 13.574], [2.016, 7.37, 12.094], [8.78, 9.699, 15.486], [2.703, 0.861, 11.958], [4.42, 4.03, 14.684], [2.911, 2.255, 15.815], [8.387, 8.333, 14.038], [2.95, 8.612, 16.238], [6.142, 5.317, 16.178], [0.612, 1.864, 16.008], [9.076, 5.886, 14.798]]}, "structure_after_r2SCAN": {"cell_angstrom": [10.5, 10.5, 29.0], "elements": "O O O O O O O O O Si O O Si Si O Si Si Si O O O O O O O Si O O O O O Si O O O O O O O O O O Si Si Si O Si O O O Si O O O Si Si O O Si Si Si O Si O Si Si O O Si O Si Si O Hf O O O O O O O Hf Hf O O O Hf Hf O Hf O O O Hf Hf O Hf O O O Hf O O O O O O Hf O O O O Hf O O Hf O Hf Hf O O O O Hf O Hf O O O O O Hf O Hf Hf O Hf Hf O Hf O Hf O O La O O O Hg La O La O O O La O La Hg La O O O", "tags": "1001000100101011101011011101100011011110001100100000001011101111101100002221211212211121211222111111121212112122211111221221121112222212212221221111111111111111111", "positions_angstrom": [[2.446, 2.358, 10.263], [7.977, 2.748, 6.73], [0.426, 9.484, 7.312], [2.016, 9.555, 13.593], [2.584, 2.646, 5.602], [4.185, 0.449, 6.064], [9.515, 9.741, 5.126], [1.699, 5.815, 9.801], [2.039, 4.202, 7.629], [7.746, 1.691, 7.926], [0.822, 7.447, 14.494], [6.371, 1.012, 7.469], [3.23, 1.898, 8.978], [0.568, 9.525, 5.686], [6.134, 1.413, 11.806], [5.089, 4.407, 9.164], [1.324, 6.011, 11.358], [9.56, 9.828, 8.1], [6.443, 9.982, 10.061], [1.297, 8.131, 5.189], [8.305, 6.309, 9.939], [4.084, 0.594, 9.558], [8.597, 4.931, 5.489], [8.449, 0.213, 11.513], [7.504, 1.912, 9.552], [1.23, 3.764, 13.409], [0.085, 3.268, 6.101], [7.789, 7.336, 12.231], [5.122, 4.69, 10.767], [8.351, 9.051, 7.345], [9.152, 0.88, 7.93], [5.559, 10.349, 6.722], [7.041, 0.542, 14.094], [8.111, 4.768, 12.091], [2.138, 6.81, 7.364], [9.787, 9.42, 9.664], [10.238, 6.175, 11.605], [4.378, 1.274, 13.712], [1.796, 4.727, 12.219], [9.245, 4.48, 8.072], [2.243, 1.184, 7.755], [7.773, 6.522, 7.44], [8.646, 6.175, 11.495], [1.119, 8.283, 13.163], [9.147, 3.828, 6.564], [1.614, 5.299, 5.306], [5.713, 0.532, 13.183], [8.038, 7.598, 5.103], [1.598, 0.23, 5.353], [6.657, 4.666, 8.699], [1.607, 3.85, 6.11], [4.051, 5.562, 8.622], [10.165, 6.702, 6.469], [6.602, 9.758, 5.582], [7.149, 0.798, 10.698], [1.216, 6.734, 6.029], [10.094, 3.466, 13.228], [4.155, 8.612, 10.301], [4.929, 9.714, 9.473], [2.69, 1.112, 6.186], [8.703, 4.317, 13.54], [10.226, 8.855, 12.354], [9.902, 10.004, 11.182], [5.3, 9.533, 12.767], [4.779, 5.421, 15.032], [8.066, 5.465, 8.62], [4.454, 2.986, 8.622], [0.468, 0.614, 11.543], [8.619, 6.443, 6.067], [5.19, 9.317, 7.954], [2.451, 5.576, 8.377], [8.099, 9.102, 5.733], [5.588, 3.818, 21.724], [4.118, 7.319, 23.112], [2.822, 2.072, 23.487], [4.073, 4.959, 19.07], [5.265, 9.068, 23.537], [7.044, 5.561, 19.882], [6.303, 3.805, 18.006], [8.118, 3.82, 21.534], [3.572, 2.525, 18.035], [6.704, 5.568, 22.015], [1.454, 2.072, 22.012], [1.741, 2.058, 19.892], [9.611, 6.324, 18.608], [0.13, 0.455, 18.394], [1.455, 9.07, 22.01], [10.214, 2.223, 17.463], [0.016, 2.068, 23.538], [2.297, 0.304, 19.009], [6.638, 2.207, 19.913], [2.823, 9.073, 23.484], [2.822, 5.575, 23.486], [4.118, 0.318, 23.114], [7.865, 3.751, 19.356], [5.561, 9.463, 16.375], [2.427, 3.904, 19.281], [7.681, 3.254, 14.163], [2.613, -0.043, 17.036], [8.582, 1.693, 16.172], [5.599, 9.07, 18.352], [2.868, 7.32, 21.527], [1.706, 9.109, 19.837], [5.263, 5.568, 23.537], [9.163, 2.186, 19.326], [8.072, 5.571, 23.491], [4.476, 0.153, 19.0], [5.385, 1.876, 18.362], [0.338, 3.821, 21.725], [7.326, 0.16, 18.107], [0.339, 7.321, 21.724], [0.016, 9.07, 23.537], [9.369, 7.32, 23.117], [1.502, 4.341, 14.874], [1.091, 3.709, 17.686], [5.181, 5.926, 17.846], [9.572, 8.748, 19.516], [7.198, 0.068, 16.044], [4.117, 3.818, 23.115], [8.118, 0.32, 21.533], [6.948, 9.02, 19.93], [8.074, 2.072, 23.492], [8.12, 7.319, 21.533], [7.249, 3.414, 16.142], [1.436, 5.595, 19.877], [6.705, 2.07, 22.017], [4.207, 7.712, 18.17], [5.93, 1.832, 16.406], [6.767, 7.332, 17.908], [2.868, 0.321, 21.528], [5.59, 0.32, 21.725], [9.371, 0.319, 23.116], [0.339, 0.32, 21.721], [1.453, 5.572, 22.011], [0.765, 7.399, 19.222], [5.265, 2.069, 23.542], [6.706, 9.07, 22.014], [8.829, 0.128, 19.51], [5.592, 7.319, 21.724], [9.368, 3.82, 23.119], [8.074, 9.073, 23.49], [8.074, 7.288, 19.426], [2.865, 3.82, 21.53], [0.015, 5.57, 23.54], [0.167, 5.676, 16.281], [1.347, 7.407, 17.369], [4.791, 6.46, 13.821], [8.797, 3.936, 17.37], [4.761, 3.788, 12.525], [9.827, 1.019, 14.075], [3.839, 5.964, 16.248], [5.311, 7.465, 11.856], [1.874, 2.291, 13.336], [1.938, 7.384, 12.008], [8.827, 9.492, 15.45], [2.774, 0.66, 11.866], [4.395, 3.902, 14.546], [2.927, 2.141, 15.625], [8.374, 8.071, 14.087], [2.914, 8.454, 16.006], [6.181, 5.23, 15.883], [0.64, 1.636, 15.742], [8.994, 5.522, 14.555]]}, "run_times": ["melt and quench of 2 cells with the learned potential PET-MAD, 64 runs (163 atoms): 2,840 to 6,545 s each on 4 vCPUs (AMD EPYC, Intel Xeon).", "r²SCAN relaxation, 112 runs (163 atoms): 130 to 1,193 s each on 16 vCPUs (AMD EPYC, Intel Xeon).", "HSE06 single point, 4 runs (163 atoms): 837 to 1,008 s each on 16 vCPUs (Intel Xeon)."]}